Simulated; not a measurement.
{"formula": "KAu(NO3)4", "space_group": "P2_1/c", "property": "relaxed structure and formation energy", "method": {"name": "r²SCAN", "program": "dft", "known_error": "On oxides and halides in our tests, it missed measured formation enthalpies by 0.07 eV per atom and volumes by 1% on average. Its competing phases and elements may have used any of our builds. Put on one zero, their energies agreed within 0.13 meV per atom in nine of ten, but about one magnetic run in fifty ended in another state."}, "notes": ["A learned potential took the relaxation's first steps, and DFT finished it. No distortion of lower symmetry was looked for, except any that an order of spins or orbitals brings, so the crystal may be unstable against one.", "The values with spin–orbit coupling rest on a further run, with no atom moved. All the others leave it out.", "The hull is built from a list of measured and predicted phases of these elements, in the same method. Most of those were relaxed by a learned potential and then loosely by DFT, which in a few left the potential's cell as it was.", "In our tests the cohesive energies of 22 transition metals missed by 0.4 eV per atom on average, and a compound carries its elements' errors in proportion.", "A label such as N1 counts that element's sites, in the structure's order.", "The formation energy is relative to bcc K, fcc Au, N₂ molecules and O₂ molecules.", "Our list of phases has no other structure of this formula, so none was compared.", "In our tests on compounds of Rh, Ir, Pd, Pt or Au with oxygen or a halogen, the gap in r²SCAN was typically 30 to 50% narrower than HSE06's, which may itself be too wide."], "values": {"formation_energy_eV_per_atom": -0.466, "energy_above_hull_meV_per_atom": 0, "cohesive_energy_eV_per_atom": 3.66, "band_gap_eV": 2.6, "gap_is_direct": false, "least_direct_gap_eV": 2.61, "density_g_per_cm3": 3.08, "volume_Å3_per_atom": 14.5, "magnetic_order": "none", "formation_energy_with_spin_orbit_eV_per_atom": -0.47, "band_gap_with_spin_orbit_eV": 2.62, "least_direct_gap_with_spin_orbit_eV": 2.62, "dimensions_of_bonding": 3, "is_polar": false, "nearest_neighbours_Å": {"N–O": 1.21, "Au–O": 2.01, "K–O": 2.75}, "neighbours": {"K": "8 O at 2.75 to 2.97 Å [2 more O at 3.41 Å]", "Au": "8 O (4 at 2.01, 2 at 2.85 and 2 at 2.89 Å) [AuO₄ square; 2 more O at 3.43 Å]", "N1 and N2": "3 O at 1.21 to 1.35 Å", "O1 and O2": "1 N at 1.22 Å and 1 K at 2.86 to 2.97 Å", "O3": "1 N at 1.22 Å, 1 K at 2.75 Å and 1 Au at 2.85 Å", "O4": "1 N at 1.34 Å, 1 Au at 2.01 Å (N–O–Au 114°) and 1 K at 2.91 Å", "O5": "1 N at 1.35 Å and 1 Au at 2.01 Å (N–O–Au 115°)", "O6": "1 N at 1.21 Å"}, "shortest_distances_of_other_pairs_Å": {"Au–N": 2.83}, "lowest_mixture_of_other_formulas": [{"formula": "Au(NO2)(NO3)4", "space_group": "P2_1/c", "share_of_atoms": 0.667, "formation_energy_eV_per_atom": -0.189, "structure_is_from": "the Materials Project"}, {"formula": "KNO3", "space_group": "Pnma", "share_of_atoms": 0.278, "formation_energy_eV_per_atom": -1.059, "structure_is_from": "the Materials Project"}, {"formula": "Au2O3", "space_group": "Fdd2", "share_of_atoms": 0.056, "formation_energy_eV_per_atom": -0.144, "structure_is_from": "the Materials Project"}], "energy_above_that_mixture_meV_per_atom": -38}, "measured": ["Measured: density 2.97 g/cm³ (measured directly).", "Measured: density 3.11 g/cm³ (X-ray density, X-ray diffraction).", "Measured: volume 14.33 Å³/atom (diffraction)."], "structure": {"cell": {"a": 8.496, "b": 7.068, "c": 10.087, "beta": 120.51}, "sites": [["K", "2a", 0, 0, 0], ["Au", "2d", 0.5, 0, 0.5], ["N", "4e", 0.198, 0.246, 0.336], ["N", "4e", 0.3329, 0.6078, 0.1723], ["O", "4e", 0.0669, 0.1898, 0.7213], ["O", "4e", 0.2331, 0.706, 0.1975], ["O", "4e", 0.2546, 0.2051, 0.9685], ["O", "4e", 0.2851, 0.1064, 0.309], ["O", "4e", 0.3282, 0.6508, 0.0401], ["O", "4e", 0.4304, 0.0199, 0.7519]], "relaxed_in": "r²SCAN", "before_relaxation": {"source": "a calculated one from the Materials Project", "space_group": "P2_1/c", "cell": {"a": 8.66, "b": 7.345, "c": 10.389, "beta": 120.66}, "sites": [["K", "2a", 0, 0, 0], ["Au", "2d", 0.5, 0, 0.5], ["N", "4e", 0.197, 0.2442, 0.3385], ["N", "4e", 0.3335, 0.6076, 0.171], ["O", "4e", 0.065, 0.1963, 0.7245], ["O", "4e", 0.2325, 0.7042, 0.1933], ["O", "4e", 0.2551, 0.2037, 0.9682], ["O", "4e", 0.2822, 0.1061, 0.3127], ["O", "4e", 0.33, 0.6491, 0.0413], ["O", "4e", 0.4303, 0.016, 0.7508]]}}, "notes_on_the_results": {"notes": ["Through its 8 O, Au shares edges with 4 N. Through its 3 O, each N shares an edge with 1 Au. That count leaves out K.", "The relaxed crystal is itself among the listed phases, one from the Materials Project, and the Materials Project or the COD lists a sample in its space group.", "No moments survive from a start with parallel spins.", "The band gap is indirect, from the zone-boundary point k = (0.5, 0, 0) to the zone-boundary point k = (0.5, 0.5, −0.5). The least direct gap lies at the zone-boundary point k = (0.5, 0, 0). Here k is in the reciprocal axes of the conventional cell."]}, "run_times": {"relaxation_and_ground_state": ["The learned potential PET-MAD, first guess at the structure, which DFT may not use (36 atoms): 14 s on 4 vCPUs (Intel Xeon).", "r²SCAN single point, 2 runs (36 atoms): 13 s (24 k-points, spin-polarised) and 14 s (72 k-points) on 16 vCPUs (AMD EPYC).", "r²SCAN single point (36 atoms, 18 k-points): 19 s on 4 vCPUs (AMD EPYC).", "r²SCAN relaxation (36 atoms, 24 k-points, 10 steps): 24 s on 16 vCPUs (AMD EPYC).", "r²SCAN single point with band energies, 2 runs (36 atoms, 24 k-points): 18 s (bands at 38 k-points) and 22 s (bands at 67 k-points) on 16 vCPUs (AMD EPYC).", "r²SCAN+SOC single point with band energies (36 atoms, 18 k-points, bands at 12 k-points): 30 s on 16 vCPUs (AMD EPYC).", "Together these used 34 vCPU-minutes."]}}